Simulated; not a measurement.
{"defect": "a vacancy of O", "passivant": "H", "place": "1.8 Å into the amorphous SiO₂ from interface 1, strained Si₀.₅Ge₀.₅(001) under SiO₂", "stack": "SiO₂ on strained Si₀.₅Ge₀.₅(001)", "series": ["the passivants of one O vacancy (at O200, a vacancy of O) in a stack of SiO₂ on strained Si₀.₅Ge₀.₅(001), by the passivant", "H at the O vacancy of amorphous SiO₂ in a stack of SiO₂ on strained Si₀.₅Ge₀.₅(001), by its depth at interface 1, strained Si₀.₅Ge₀.₅(001) under SiO₂", "H, at the vacancy that O200 leaves in a stack of SiO₂ on Si(001) (model 3), and in stacks of the same bonding, by the channel's share of Ge"], "model": "The clean cell has 208 atoms and is 10.9 × 10.9 Å in the plane. It repeats 18 Å of Si₀.₅Ge₀.₅ and 12 Å of amorphous SiO₂, with no vacuum. In the plane the Si₀.₅Ge₀.₅ has r²SCAN's lattice constant of Si (a = 5.444 Å). The alloy is ordered, but its atoms that bond to the film's anions are all Si, and so are those that bear H. Its band edges are those of a 16-atom cell, which in r²SCAN lay within 0.06 eV (about 10% of the gap) of the mean of six random 64-atom ones. The film is one small, fully bonded network of about 2.2 g/cm³, which stands in for the glass. The channel's atoms with one, two and three bonds to O number 2, 5 and 2 at interface 1, and 2, 5 and 0 at interface 2. The cell has the bonds of a model of SiO₂ on Si(001). That is one of 48 networks that were annealed by switching bonds under a model of springs, with six H atoms on chosen sorts of site. The learned potential PET-MAD relaxed the lowest, and r²SCAN chose among eight for a low energy, a clean gap, a small field in the channel and a usual density. The cell was aged until 47 anneals and pushes with PET-MAD proposed nothing that r²SCAN put 0.01 eV lower. r²SCAN then relaxed its atoms and its period. A real interface has many local structures, and this is only one. The disorder of so small a cell leaves a built-in field of about 0.5 V/nm in the film, in HSE06, which shifts its levels with depth.", "method": "Plane-wave PAW DFT in our DFT code, with waves that fade out about a cutoff of 510 eV and end at 561, the one k-point (¼, ¼, ¼) and 0.01 eV of Gaussian smearing. The meta-GGA r²SCAN and the screened hybrid HSE06 each relaxed all the atoms, at a fixed lattice. The learned potential PET-MAD, which knows no charge, relaxed 48 starts of the bare defect and 50 with the passivant, and proposed their forms. Rough neutral single points, and then the relaxed states' orbitals, suggested which charges could be stable with the Fermi level between about -1.6 and 2.5 eV on HSE06's scale below. No charge past ±4 was tried, nor past ±2 in a cell that differs from the clean one only by an O atom or an added H. r²SCAN relaxed the likeliest forms, and any that were built by rule, with the charge +2 or 0 when bare and +1, 0 or −1 with the passivant. In each charge that the bare defect or the passivated one held, it also relaxed any new form among the lowest two that another learned potential found from those forms and 32 or more distortions. For the bare and the passivated defect that search had two rounds, whose starts and forms are counted together, repeats included. The second had more and other distortions, and handed up to twice as many forms to r²SCAN. In the end each charge's Gaussian was moved across the layers from the defect's centre, by its fitted dipole over that charge and by 4 Å at most. The dipole was fitted again there, and that correction is the one used unless it gave a lower energy. The forms were then ranked again. HSE06 relaxed the lowest of them, and further starts. Each charge's lowest state was then solved again with a free spin and a search for lower electronic states. A charge counts only if it stays at the defect, and its periodic images are removed by this study's own solution of Komsa and Pasquarello's model for layered dielectrics. The single points are only of the charges that HSE06 holds. So small a cell can't show a shallow level. A layer's band edges are calculated apart, in the same functional on a k-mesh, and lined up by the potential at its inner atoms. They are the bulk material's, and lack a thin layer's confinement, though a monolayer's are those of the lone sheet. A crystal's have r²SCAN's shift from spin–orbit coupling, which nothing else has, and a glass's lie in the tails of its bands. No energy has vibrations or temperature.", "known_errors": "Against 10 measured activation energies of H₂'s reaction with dangling bonds and of the H's loss, with zero-point terms, HSE06 was 0.35 eV off on average (16% of their size). That missed our marks, but beat predicting no change between like cases. The others' mean misses were: HISS 0.36 eV (17%), r²SCAN 0.39 eV (18%). At the Si and Ge of a channel, its barriers counted from H₂ in the gas were on average 0.33 eV too low (21%), and its energies to free an H atom 0.48 eV too high (18%). Some of the measured barriers count from H₂ dissolved in the oxide, which could move that first error by 0.1 eV (6%) either way. Those are all in Si, SiGe, SiC or SiO₂, and no other material's, passivant's or step's energy was checked. r²SCAN's anharmonic X–H stretches were on average 2.6% from 12 measured ones, some of them on free surfaces. That failed our check, as it did no better between like cases than predicting no change. Against 10 measured levels of dangling bonds at Si and SiC under SiO₂, HSE06 was 0.58 eV off on average (28% of the gap). That failed our check, as it did no better between like cases than predicting no change. On Si its +1/0 levels were on average 0.31 eV too low (28%), and its 0/−1 levels 0.13 eV too high (12%). On SiC those of a C adatom over a second-layer C, which may not be the measured centre, were 2.01 eV too high (62%). Against 46 measured levels of main-group defects in bulk crystals, placed in the middle of such stacks' channels, HSE06 gave a value for 43, and was 0.13 eV off on average (7% of the gap). That missed our marks, but beat predicting no change between like cases. Against 24 measured levels of transition metals placed likewise, HSE06 was 0.18 eV off on average (13% of the gap). That passed our check. Against 9 measured levels in insulators, which are less surely assigned, HSE06 gave a value for 7, and was 0.54 eV off on average (8% of the insulator's calculated gap), mostly too low. That missed our marks, but beat predicting no change between like cases. Against 36 measured valence offsets at insulators, HSE06 was 0.73 eV off on average (36% of their size), mostly too low. That missed our marks, but beat predicting no change between like cases. HSE06's isotropic hyperfine couplings were a median of 22% from 9 measured ones. That missed our marks, but beat predicting no change between like cases. This stack's HSE06 barrier for electrons from Si₀.₅Ge₀.₅ into amorphous SiO₂, as a mean over its interfaces, is 0.70 eV (23%) under one laboratory's measurement. A 4×4 k-mesh moved r²SCAN's formation energies of seven defects by up to 0.03 eV (about 1%) in a stack on Si that is 12 Å wide, and a Si vacancy's by 0.18 eV (about 5%) in one of 11 Å. The search for forms had one round unless the method says two, and it can miss a lower one, above all in a glass. After one round, a harder search put some charge over 0.1 eV lower in r²SCAN in 18 of 70 random defects, by 0.55 eV on average (19% of those formation energies) and up to 1.3. After two, a third round did so in 8 of 50 others, by 0.47 eV on average (23% of those formation energies) and up to 1.0. A state with fewer than two unpaired electrons had our DFT code's light search for lower electronic states, and its standard one lowered none of 180 such states. In 139 defects, VASP's r²SCAN levels on the same structures differed by 0.02 eV on average (0.8% of the first layer's HSE06 gap). In 73 cases drawn at random, a wider search from another seed found a passivated form over 0.1 eV lower in r²SCAN for 21, by up to 3.44 eV (74% of its binding energy). In 69 cases, VASP's r²SCAN binding energy on the same structures differed by 0.03 eV on average (0.5%).", "notes": ["The lone interstitial: In HSE06's charge +1 it brings the new bond O180–H209. In HSE06's charge −1 it brings the new bond Si136–H209.", "Bare: Other charges were tried only in r²SCAN, which gave none that HSE06 took up. This cell can't show a shallow level.", "Bare: The defect may have further levels in its own layer's wider gap, since a charge whose orbital lies in the bands of Si₀.₅Ge₀.₅ can't be kept on it here.", "With the passivant: The defect may have further levels in its own layer's wider gap, since a charge whose orbital lies in the bands of Si₀.₅Ge₀.₅ can't be kept on it here.", "With the passivant: In charge 0 it lies 3.8 Å into the amorphous SiO₂ from interface 1, strained Si₀.₅Ge₀.₅(001) under SiO₂.", "With the passivant: In charge −1 it lies 3.8 Å into the amorphous SiO₂ from interface 1, strained Si₀.₅Ge₀.₅(001) under SiO₂."], "conventions": "Edges, levels and orbitals count from each functional's own valence edge of Si₀.₅Ge₀.₅, where that layer comes nearest to the bare defect, though a lone interstitial inside that layer counts from the edge at its own place. A built-in field makes that edge vary with depth, which moves any energy that changes the charge. A binding energy is what it takes to remove the passivant, and a reaction energy is negative where passivation gives energy off. An energy at an edge or at mid-gap has the Fermi level there in Si₀.₅Ge₀.₅, and each defect in its lowest held charge. Atoms keep their numbers in the clean stack, added ones follow those, and z runs across the layers. Each near atom is at its periodic image nearest the defect, so a bond may cross the cell's edge. An IAO charge is an atom's charge in our DFT code's intrinsic atomic orbitals.", "band_edges_eV": {"HSE06": {"Si₀.₅Ge₀.₅": {"valence": 0.0, "conduction": 0.74}, "amorphous SiO₂": {"valence": -4.1, "conduction": 3.37}}, "HISS": {"Si₀.₅Ge₀.₅": {"valence": 0.0, "conduction": 0.98}, "amorphous SiO₂": {"valence": -4.64, "conduction": 3.9}}, "TASK": {"Si₀.₅Ge₀.₅": {"valence": 0.0, "conduction": 0.72}, "amorphous SiO₂": {"valence": -3.91, "conduction": 4.59}}, "r²SCAN": {"Si₀.₅Ge₀.₅": {"valence": 0.0, "conduction": 0.42}, "amorphous SiO₂": {"valence": -3.48, "conduction": 2.88}}, "G₀W₀ from HSE06, in the bulk crystal, on HSE06's scale, with no like correction to the defect's levels": {"known_error": "G₀W₀'s edges aren't shown to be better than the hybrids'. It has no vertex terms or vibrations, its gap of Si is 1.41 eV, or 26% over the 1.12 measured at room temperature, and a start from r²SCAN made seven crystals' gaps 6 to 15% narrower.", "Si₀.₅Ge₀.₅": {"valence": -0.55, "conduction": 0.43}}}, "binding_energy_eV": {"against a free H atom": {"with both in charge 0": {"HSE06": 1.56, "HISS": 1.79, "r²SCAN": 1.73}, "at the valence edge": {"HSE06": 1.79, "HISS": 2.05, "r²SCAN": 1.73}, "at mid-gap": {"HSE06": 1.56, "HISS": 1.79, "r²SCAN": 1.73}, "at the conduction edge": {"HSE06": 1.68, "HISS": 1.83, "r²SCAN": 1.76}}, "against interstitial H, as found at one place 5.4 Å into the amorphous SiO₂": {"at the valence edge, where HSE06 gives that the charge +1": {"HSE06": 0.85, "r²SCAN": 1.01}, "at mid-gap, where HSE06 gives that the charge +1": {"HSE06": 0.99, "r²SCAN": 1.09}, "at the conduction edge, where HSE06 gives that the charge −1": {"HSE06": 0.88, "r²SCAN": 0.9}}}, "reaction_energy_at_mid-gap_eV": {"exchanging atoms with H₂ molecules": {"HSE06": 0.7, "HISS": 0.47, "r²SCAN": 0.6}}, "effect on the gap of Si₀.₅Ge₀.₅": {"bare, it is neutral across the gap; with the passivant, it has a deep level in the gap": ["HSE06", "HISS", "TASK", "r²SCAN"]}, "lowest_held_charges_as_the_Fermi_level_rises_through_that_gap": {"bare": {"HSE06": ["0"], "HISS": ["0"], "TASK": ["0"], "r²SCAN": ["0"]}, "passivated": {"HSE06": ["+1", "0", "−1"], "HISS": ["+1", "0", "−1"], "TASK": ["0", "−1"], "r²SCAN": ["0", "−1"]}}, "charge_transition_levels_eV": {"bare": "No deep level was found.", "passivated": {"+1/0": {"HSE06": 0.22, "HISS": 0.26, "TASK": -0.02, "r²SCAN": -0.03}, "0/−1": {"HSE06": 0.62, "HISS": 0.95, "TASK": 0.5, "r²SCAN": 0.39}}}, "agreement_of_the_functionals": {"spread_of_the_binding_energy_at_mid-gap": "0.23 eV, or 15% of HSE06's binding energy", "all_give_the_reaction_with_the_elements_one_sign": true}, "bare_at_mid-gap_in_HSE06": [{"charge": "0", "net_spin_moment_mu_B": 0, "atoms": [{"atom": "Si117", "bonds_angstrom": {"O198": 1.622, "O183": 1.628, "O206": 1.641, "Si105": 2.456}, "bond_angles_degrees": [92.9, 104.5, 106.4, 111.8, 119.7, 120.3], "iao_charge": 1.45, "iao_charge_in_the_clean_stack": 1.83}, {"atom": "Si105", "bonds_angstrom": {"O174": 1.681, "Si100": 2.336, "Ge103": 2.432, "Si117": 2.456}, "bond_angles_degrees": [90.5, 96.9, 104.2, 111.2, 117.7, 131.2], "iao_charge": 0.46, "iao_charge_in_the_clean_stack": 1.06}], "distances_across_the_defect_angstrom": {"Si117–Si105": 2.46}, "new_bonds_angstrom": {"Si105–Si117": 2.46}, "largest_move_of_a_host_atom_angstrom": {"within 5 Å": 0.32, "beyond": 0.23}, "included_correction_for_periodic_images_eV": 0.0}], "passivated_in_HSE06": [{"charge": "+1", "net_spin_moment_mu_B": 0, "atoms": [{"atom": "H209", "bonds_angstrom": {"Si117": 1.557}, "iao_charge": -0.22}, {"atom": "Si117", "bonds_angstrom": {"H209": 1.557, "O198": 1.591, "O183": 1.601, "O206": 1.608}, "bond_angles_degrees": [104.1, 105.0, 110.2, 110.4, 111.3, 115.3], "iao_charge": 1.69, "iao_charge_in_the_clean_stack": 1.83}, {"atom": "Si105", "bonds_angstrom": {"O174": 1.62, "Si100": 2.272, "Ge103": 2.376}, "bond_angles_degrees": [109.2, 119.0, 120.2], "iao_charge": 0.79, "iao_charge_in_the_clean_stack": 1.06}], "distances_across_the_defect_angstrom": {"Si117–Si105": 3.28}, "new_bonds_angstrom": {"Si117–H209": 1.56}, "largest_move_of_a_host_atom_angstrom": {"within 5 Å": 0.28, "beyond": 0.05}, "localised_orbitals": [{"eV": 0.63, "spin": "both", "filling": 0.0, "share_on_the_near_atoms": 0.64, "largest_shares": {"Si105": 0.27, "H209": 0.13, "Si100": 0.05, "Si96": 0.05}}], "included_correction_for_periodic_images_eV": 0.08}, {"charge": "0", "net_spin_moment_mu_B": 1, "atoms": [{"atom": "H209", "bonds_angstrom": {"Si117": 1.459}, "iao_charge": -0.19}, {"atom": "Si117", "bonds_angstrom": {"H209": 1.459, "O206": 1.598, "O198": 1.611, "O183": 1.64}, "bond_angles_degrees": [107.5, 108.0, 108.0, 110.2, 110.5, 112.7], "iao_charge": 1.58, "iao_charge_in_the_clean_stack": 1.83}, {"atom": "Si105", "bonds_angstrom": {"O174": 1.663, "Si100": 2.283, "Ge103": 2.388}, "bond_angles_degrees": [102.3, 111.5, 112.6], "iao_charge": 0.54, "iao_charge_in_the_clean_stack": 1.06}], "distances_across_the_defect_angstrom": {"Si117–Si105": 4.08}, "new_bonds_angstrom": {"Si117–H209": 1.46}, "largest_move_of_a_host_atom_angstrom": {"within 5 Å": 1.17, "beyond": 0.07}, "hirshfeld_spins": {"Si105": 0.56}, "hyperfine_couplings_MHz": [{"atom": "Si105", "isotope": "Si-29", "isotropic": -431.2, "principal_values": [-563.4, -367.1, -362.9]}, {"atom": "Si96", "isotope": "Si-29", "isotropic": -42.2, "principal_values": [-55.0, -36.2, -35.5]}, {"atom": "Si100", "isotope": "Si-29", "isotropic": -23.4, "principal_values": [-40.0, -16.0, -14.2]}, {"atom": "Ge103", "isotope": "Ge-73", "isotropic": -28.5, "principal_values": [-31.9, -27.6, -25.8]}], "localised_orbitals": [{"eV": -0.59, "spin": "up", "filling": 1.0, "share_on_the_near_atoms": 0.4, "largest_shares": {"Si105": 0.28, "Si96": 0.06, "Si100": 0.06, "Ge103": 0.05}}], "included_correction_for_periodic_images_eV": 0.0, "near_atoms_angstrom": {"Si117": [0.07, 0.02, 0.7], "O183": [-1.21, -0.7, -0.04], "O206": [0.59, 1.31, -0.08], "O198": [1.25, -1.07, 0.82], "H209": [-0.37, 0.45, 2.02], "Si126": [-2.03, -1.86, 0.74], "Si135": [1.26, 2.49, -0.94], "O168": [-0.92, -2.69, 1.59], "O174": [1.5, 1.88, -2.42], "Si105": [0.83, 0.62, -3.26], "O201": [3.17, -1.61, -0.83], "O147": [-3.04, -1.22, 1.82], "O164": [-0.34, -1.46, 3.86], "Si121": [-3.64, 0.16, 2.4], "O143": [1.06, 0.82, 4.18], "O195": [-2.79, 0.77, 3.61], "Si130": [0.18, -0.34, 4.9], "O208": [-1.36, -2.31, -4.18], "Ge103": [2.47, -0.77, -4.3], "Si100": [-0.46, 1.7, -4.81]}}, {"charge": "−1", "net_spin_moment_mu_B": 0, "atoms": [{"atom": "H209", "bonds_angstrom": {"Si117": 1.461}, "iao_charge": -0.2}, {"atom": "Si117", "bonds_angstrom": {"H209": 1.461, "O206": 1.597, "O198": 1.614, "O183": 1.643}, "bond_angles_degrees": [105.3, 105.9, 108.2, 109.4, 111.3, 116.5], "iao_charge": 1.57, "iao_charge_in_the_clean_stack": 1.83}, {"atom": "Si105", "bonds_angstrom": {"O174": 1.732, "Si100": 2.331, "Ge103": 2.449}, "bond_angles_degrees": [92.3, 96.8, 103.1], "iao_charge": 0.24, "iao_charge_in_the_clean_stack": 1.06}], "distances_across_the_defect_angstrom": {"Si117–Si105": 3.72}, "new_bonds_angstrom": {"Si117–H209": 1.46}, "largest_move_of_a_host_atom_angstrom": {"within 5 Å": 1.19, "beyond": 0.1}, "localised_orbitals": [{"eV": 0.26, "spin": "both", "filling": 1.0, "share_on_the_near_atoms": 0.6, "largest_shares": {"Si105": 0.43, "Si100": 0.09, "Ge103": 0.07}}], "included_correction_for_periodic_images_eV": 0.06}], "hydrogen's_vibrations_in_r²SCAN": {"charge": "0", "stretches_with_only_that_bond's_atoms_moving_per_cm": [{"bond": "Si117–H209", "length_angstrom": 1.459, "with_H": {"harmonic": 2358, "anharmonic_fundamental": 2298}, "with_D": {"harmonic": 1697, "anharmonic_fundamental": 1665}}], "harmonic_modes_of_its_H_with_all_other_atoms_held_per_cm": [856, 876, 2323], "their_zero_point_energy_eV": {"H": 0.251, "D": 0.178}}, "higher_forms_with_the_passivant": {"charge +1": {"r²SCAN": [{"eV_higher": 0.23, "net_spin_moment_mu_B": 0, "new_bonds_angstrom": {"Si117–H209": 1.46}}, {"eV_higher": 0.55, "net_spin_moment_mu_B": 0, "new_bonds_angstrom": {"Si100–H209": 1.67, "Si105–Si117": 2.44, "Si105–H209": 1.6}, "broken_bonds_angstrom": {"Si100–Si105": 2.91}}, {"eV_higher": 0.7, "net_spin_moment_mu_B": 0, "new_bonds_angstrom": {"Si105–Si117": 2.46, "O174–H209": 0.99}}, {"eV_higher": 0.75, "net_spin_moment_mu_B": 0, "new_bonds_angstrom": {"Ge103–H209": 1.72, "Si105–Si117": 2.44, "Si105–H209": 1.61}, "broken_bonds_angstrom": {"Ge103–Si105": 3.32}}, {"eV_higher": 0.91, "net_spin_moment_mu_B": 0, "new_bonds_angstrom": {"Si105–Si117": 2.47, "O198–H209": 1.04}}, {"eV_higher": 1.06, "net_spin_moment_mu_B": 0, "new_bonds_angstrom": {"Si105–Si117": 2.46, "O206–H209": 0.97}}]}, "charge 0": {"HSE06": [{"eV_higher": 0.05, "net_spin_moment_mu_B": 1, "new_bonds_angstrom": {"Si117–H209": 1.48}}], "r²SCAN": [{"eV_higher": 0.08, "net_spin_moment_mu_B": 1, "new_bonds_angstrom": {"Si117–H209": 1.48}}, {"eV_higher": 0.37, "net_spin_moment_mu_B": 1, "new_bonds_angstrom": {"Si117–H209": 1.47}}, {"eV_higher": 0.53, "net_spin_moment_mu_B": 1, "new_bonds_angstrom": {"Si105–H209": 1.49}}, {"eV_higher": 0.77, "net_spin_moment_mu_B": 1, "new_bonds_angstrom": {"Si105–Si117": 2.4, "Si105–H209": 1.5}, "broken_bonds_angstrom": {"Ge103–Si105": 3.68}}, {"eV_higher": 1.04, "net_spin_moment_mu_B": 1, "new_bonds_angstrom": {"Si105–Si117": 2.4, "O174–H209": 0.97}, "broken_bonds_angstrom": {"Si105–O174": 2.81}}]}, "charge −1": {"r²SCAN": [{"eV_higher": 0.33, "net_spin_moment_mu_B": 0, "new_bonds_angstrom": {"Si105–Si117": 2.41, "Si105–H209": 1.54}}, {"eV_higher": 0.39, "net_spin_moment_mu_B": 0, "new_bonds_angstrom": {"Si117–H209": 1.46}}, {"eV_higher": 0.66, "net_spin_moment_mu_B": 0, "new_bonds_angstrom": {"Si117–H209": 1.45}}, {"eV_higher": 1.16, "net_spin_moment_mu_B": 0, "new_bonds_angstrom": {"Si105–Si117": 2.38, "O174–H209": 0.98}, "broken_bonds_angstrom": {"Si105–O174": 3.26}}]}}, "run_times": ["r²SCAN relaxation in our DFT code, 30 runs (207 to 209 atoms): 57 to 591 s each on 16 vCPUs (AMD EPYC, AMD EPYC 9755, Intel Xeon, Intel Xeon 6975P-C).", "search of the defect's forms with the learned potential PET-MAD, 6 runs (207 to 209 atoms): 234 to 589 s each on 16 vCPUs (AMD EPYC, Intel Xeon).", "r²SCAN single point with a search for lower states in our DFT code, 5 runs (207 to 209 atoms): 113 to 579 s each on 16 vCPUs (AMD EPYC, AMD EPYC 9755, Intel Xeon 6975P-C, Intel Xeon Platinum 8259CL).", "r²SCAN rough single points on the proposed forms in our DFT code, 14 runs (207 to 209 atoms): 77 to 610 s each on 16 vCPUs (AMD EPYC, AMD EPYC 9755, Intel Xeon, Intel Xeon 6975P-C, Intel Xeon Platinum 8488C).", "relaxations with a learned potential, and not DFT, 15 runs (207 to 209 atoms): 4 to 12 s each on one shared H100.", "HSE06 relaxation in our DFT code, 6 runs (207 to 209 atoms): 261 to 2,165 s each on 16 vCPUs (AMD EPYC, AMD EPYC 9755, Intel Xeon).", "HSE06 single point with a search for lower states in our DFT code (208 atoms): 31 s on one H200.", "HSE06 single point with a search for lower states in our DFT code, 4 runs (207 to 209 atoms): 479 to 633 s each on 32 vCPUs (AMD EPYC).", "r²SCAN relaxation in our DFT code, 27 runs (208 atoms): 11 to 38 s each on one H100.", "r²SCAN single point with a search for lower states in our DFT code, 3 runs (208 atoms): 11 to 13 s each on one H100.", "HSE06 relaxation in our DFT code, 4 runs (208 atoms): 15 to 34 s each on one H100.", "HSE06 single point with a search for lower states in our DFT code, 3 runs (208 atoms): 34 to 38 s each on one H100.", "HISS single point with a search for lower states in our DFT code (207 atoms): 629 s on 32 vCPUs (AMD EPYC).", "HISS single point with a search for lower states in our DFT code, 4 runs (208 atoms): 47 to 64 s each on one H100.", "TASK single point with a search for lower states in our DFT code, 2 runs (207 to 208 atoms): 99 to 115 s each on 16 vCPUs (AMD EPYC).", "TASK single point with a search for lower states in our DFT code, 3 runs (208 atoms): 11 to 13 s each on one H100.", "r²SCAN displacements of hydrogen in our DFT code (208 atoms): 996 s on 16 vCPUs (Intel Xeon 6975P-C)."]}